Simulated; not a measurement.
{"defect": "interstitial Si", "place": "2.4 Å into the amorphous Si₃N₄ from interface 1, Si₃N₄ under SiO₂", "stack": "SiO₂ on Si₃N₄", "series": ["interstitial Si in a stack of SiO₂ on Si₃N₄, by its depth at interface 1, Si₃N₄ under SiO₂"], "model": "The clean cell has 264 atoms and is 11.3 × 11.3 Å in the plane. It repeats 14 Å of amorphous Si₃N₄ and 12 Å of amorphous SiO₂, with no vacuum. The two glasses are one small, fully bonded network, of about 2.8 g/cm³ in the nitride and 2.3 in the oxide. 7% of the nitride's atoms are H, which its band edges and permittivity leave out. The cell is one of 48 networks that were annealed by switching bonds under a model of springs, with 11 H atoms on chosen sorts of site. The learned potential PET-MAD relaxed the lowest, and r²SCAN chose among eight for a low energy, a clean gap and a usual density. The cell was aged until 47 anneals and pushes with PET-MAD proposed nothing that r²SCAN put 0.01 eV lower. r²SCAN then relaxed its atoms and its period. A real interface has many local structures, and this is only one.", "method": "Plane-wave PAW DFT in our DFT code, with waves that fade out about a cutoff of 510 eV and end at 561, the one k-point (¼, ¼, ¼) and 0.01 eV of Gaussian smearing. The meta-GGA r²SCAN and the screened hybrid HSE06 each relaxed all the atoms, at a fixed lattice. The learned potential PET-MAD, which knows no charge, relaxed 76 starts near this site and proposed 17 forms. Rough neutral single points, and then the relaxed states' orbitals, suggested which charges could be stable with the Fermi level between about -1.6 and 5.1 eV on HSE06's scale below. No charge past ±4 was tried, nor past ±2 in a cell that differs from the clean one only by an O atom or an added H. r²SCAN relaxed the likeliest forms, and some that were built by rule, with the charge +4, +3, +2, +1, 0, −1, −2, −3 or −4. In each charge that it held, it also relaxed any new form among the lowest two that another learned potential found from those forms and 32 or more distortions. That search had two rounds, whose starts and forms are counted together, repeats included. The second had more and other distortions, and handed up to twice as many forms to r²SCAN. HSE06 relaxed the lowest of them and further starts, with the charge +2, +1, 0, −1 or −2. Each charge's lowest state was then solved again, in every functional, with a free spin and a search for lower electronic states. A charge counts only if it stays at the defect. Its periodic images are removed by this study's own solution of Komsa and Pasquarello's model, with a Gaussian charge and a fitted dipole between layers of calculated permittivity, lined up at the far atoms. As a check, HSE06 relaxed each state again in a cell of twice the area, without that search. A layer's band edges are calculated apart, in the same functional on a k-mesh, and lined up by the potential at its inner atoms. They are the bulk material's, and lack a thin layer's confinement, though a monolayer's are those of the lone sheet. A crystal's have r²SCAN's shift from spin–orbit coupling, which nothing else has, and a glass's lie in the tails of its bands. No energy has vibrations or temperature.", "known_errors": "Against 10 measured levels of dangling bonds at Si and SiC under SiO₂, HSE06 was 0.58 eV off on average (28% of the gap). That failed our check, as it did no better between like cases than predicting no change. On Si its +1/0 levels were on average 0.31 eV too low (28%), and its 0/−1 levels 0.13 eV too high (12%). On SiC those of a C adatom over a second-layer C, which may not be the measured centre, were 2.01 eV too high (62%). Against 46 measured levels of main-group defects in bulk crystals, placed in the middle of such stacks' channels, HSE06 gave a value for 43, and was 0.13 eV off on average (7% of the gap). That missed our marks, but beat predicting no change between like cases. Against 24 measured levels of transition metals placed likewise, HSE06 was 0.18 eV off on average (13% of the gap). That passed our check. Against 9 measured levels in insulators, which are less surely assigned, HSE06 gave a value for 7, and was 0.54 eV off on average (8% of the insulator's calculated gap), mostly too low. That missed our marks, but beat predicting no change between like cases. Against 36 measured valence offsets at insulators, HSE06 was 0.73 eV off on average (36% of their size), mostly too low. That missed our marks, but beat predicting no change between like cases. HSE06's isotropic hyperfine couplings were a median of 22% from 9 measured ones. That missed our marks, but beat predicting no change between like cases. This stack's HSE06 barrier for holes from amorphous Si₃N₄ into amorphous SiO₂, as a mean over its interfaces, is 0.28 eV (11%) under one laboratory's measurement. At the nitride's K centre (a dangling bond on Si with three N behind it), HSE06 had the neutral's spin on that Si, as measured, at 6 of 6 sites, and the measured negative U at 2 of 6 sites (with no value at 1). The mean of its two levels was 1.22 eV too low (27% of the gap). This is no independent check. A 4×4 k-mesh moved r²SCAN's formation energies of seven defects by up to 0.03 eV (about 1%) in a stack on Si that is 12 Å wide, and a Si vacancy's by 0.18 eV (about 5%) in one of 11 Å. The search for forms had one round unless the method says two, and it can miss a lower one, above all in a glass. After one round, a harder search put some charge over 0.1 eV lower in r²SCAN in 18 of 70 random defects, by 0.55 eV on average (19% of those formation energies) and up to 1.3. After two, a third round did so in 8 of 50 others, by 0.47 eV on average (23% of those formation energies) and up to 1.0. A state with fewer than two unpaired electrons had our DFT code's light search for lower electronic states, and its standard one lowered none of 180 such states. In 139 defects, VASP's r²SCAN levels on the same structures differed by 0.02 eV on average (0.8% of the first layer's HSE06 gap).", "notes": ["In HSE06 these atoms have left their sites in the clean stack, by up to 2.2 Å: in charge +1, Si188; in charge −1 and −2, Si188 and O255. The energies and levels of such a charge include that rearrangement.", "In HSE06's charge 0, −1 and −2 the added atom has pushed one of the stack's own over 2 Å away. The place given is the added atom's, and the trap may lie several Å from it.", "A level within about 1 eV of an edge of amorphous Si₃N₄ may be that of a carrier which the glass traps by itself, beside the defect.", "In charge −1 it lies 1.3 Å into the amorphous Si₃N₄ from interface 1, Si₃N₄ under SiO₂.", "In charge −2 it lies 1.2 Å into the amorphous Si₃N₄ from interface 1, Si₃N₄ under SiO₂."], "conventions": "Edges, levels and orbitals count from each functional's own valence edge of amorphous Si₃N₄, where that layer comes nearest to the defect. A formation energy has the Fermi level there, and exchanges atoms with Si. A solid element has its r²SCAN structure, a dense k-mesh, and no spin unless it's Cr, Mn, Fe, Co or Ni. Atoms keep their numbers in the clean stack. The near atoms' places count from the defect's centre, with z across the layers. Each is at its periodic image nearest that, so a bond may cross the cell's edge. An IAO charge is an atom's charge in our DFT code's intrinsic atomic orbitals. A distortion includes any shift of whole layers against each other, which so small a cell can exaggerate.", "band_edges_eV": {"HSE06": {"amorphous Si₃N₄": {"valence": 0.0, "conduction": 4.44}, "amorphous SiO₂": {"valence": -2.42, "conduction": 5.06}}, "HISS": {"amorphous Si₃N₄": {"valence": 0.0, "conduction": 5.27}, "amorphous SiO₂": {"valence": -2.64, "conduction": 5.9}}, "TASK": {"amorphous Si₃N₄": {"valence": 0.0, "conduction": 4.51}, "amorphous SiO₂": {"valence": -2.35, "conduction": 6.15}}, "r²SCAN": {"amorphous Si₃N₄": {"valence": 0.0, "conduction": 3.55}, "amorphous SiO₂": {"valence": -2.19, "conduction": 4.18}}}, "lowest held charges as the Fermi level rises through the gap of amorphous Si₃N₄": {"HSE06": ["+2", "+1", "0", "−2"], "HISS": ["+2", "+1", "0", "−1", "−2"], "TASK": ["+2", "+1", "0", "−1", "−2"], "r²SCAN": ["+2", "+1", "0", "−1", "−2"]}, "charge_transition_levels": [{"charges": "+2/+1", "eV": {"HSE06": 0.83, "HISS": 1.23, "TASK": 0.44, "r²SCAN": 0.19}, "against amorphous Si₃N₄": {"in the gap": ["HSE06", "HISS", "TASK", "r²SCAN"]}, "in_HSE06": {"both_charges_can_be_the_lowest": true, "mass_weighted_distortion_angstrom_root_u": 6.4, "note": "The two charges differ in their bonds, so the distortion and any relaxation energy include that rebonding, which may have a barrier.", "from the edges of amorphous Si₃N₄, eV": {"over_valence": 0.83, "under_conduction": 3.62}, "from the edges of amorphous SiO₂, eV": {"over_valence": 3.24, "under_conduction": 4.23}, "at the fixed atoms of charge +2": {"vertical_level_eV": 2.52, "relaxation_energy_eV": 1.7}, "at the fixed atoms of charge +1": {"vertical_level_eV": -0.38, "relaxation_energy_eV": 1.21}, "eV in a cell of twice the area": 0.79}}, {"charges": "+1/0", "eV": {"HSE06": 1.53, "HISS": 2.07, "TASK": 1.28, "r²SCAN": 1.04}, "against amorphous Si₃N₄": {"in the gap": ["HSE06", "HISS", "TASK", "r²SCAN"]}, "in_HSE06": {"both_charges_can_be_the_lowest": true, "mass_weighted_distortion_angstrom_root_u": 5.4, "note": "The two charges differ in their bonds, so the distortion and any relaxation energy include that rebonding, which may have a barrier.", "from the edges of amorphous Si₃N₄, eV": {"over_valence": 1.53, "under_conduction": 2.92}, "from the edges of amorphous SiO₂, eV": {"over_valence": 3.94, "under_conduction": 3.53}, "at the fixed atoms of charge +1": {"vertical_level_eV": 2.82, "relaxation_energy_eV": 1.29}, "at the fixed atoms of charge 0": {"vertical_level_eV": 0.48, "relaxation_energy_eV": 1.05}, "eV in a cell of twice the area": 1.52}}, {"charges": "0/−1", "eV": {"HSE06": 3.32, "HISS": 3.91, "TASK": 3.01, "r²SCAN": 2.53}, "against amorphous Si₃N₄": {"in the gap": ["HSE06", "HISS", "TASK", "r²SCAN"]}, "in_HSE06": {"both_charges_can_be_the_lowest": false, "mass_weighted_distortion_angstrom_root_u": 18.5, "note": "The two charges differ in their bonds, so the distortion and any relaxation energy include that rebonding, which may have a barrier.", "from the edges of amorphous Si₃N₄, eV": {"over_valence": 3.32, "under_conduction": 1.12}, "from the edges of amorphous SiO₂, eV": {"over_valence": 5.74, "under_conduction": 1.73}, "at the fixed atoms of charge −1": {"vertical_level_eV": 0.93, "relaxation_energy_eV": 2.39}, "eV in a cell of twice the area": 3.32}}, {"charges": "0/−2", "eV": {"HSE06": 3.3, "HISS": 3.92, "TASK": 3.06, "r²SCAN": 2.61}, "against amorphous Si₃N₄": {"in the gap": ["HSE06", "HISS", "TASK", "r²SCAN"]}, "in_HSE06": {"both_charges_can_be_the_lowest": true, "mass_weighted_distortion_angstrom_root_u": 18.5, "note": "The two charges differ in their bonds, so the distortion and any relaxation energy include that rebonding, which may have a barrier.", "from the edges of amorphous Si₃N₄, eV": {"over_valence": 3.3, "under_conduction": 1.14}, "from the edges of amorphous SiO₂, eV": {"over_valence": 5.72, "under_conduction": 1.76}, "eV in a cell of twice the area": 3.32}}, {"charges": "−1/−2", "eV": {"HSE06": 3.27, "HISS": 3.93, "TASK": 3.12, "r²SCAN": 2.69}, "against amorphous Si₃N₄": {"in the gap": ["HSE06", "HISS", "TASK", "r²SCAN"]}, "in_HSE06": {"both_charges_can_be_the_lowest": false, "mass_weighted_distortion_angstrom_root_u": 2.3, "from the edges of amorphous Si₃N₄, eV": {"over_valence": 3.27, "under_conduction": 1.17}, "from the edges of amorphous SiO₂, eV": {"over_valence": 5.69, "under_conduction": 1.78}, "at the fixed atoms of charge −1": {"vertical_level_eV": 4.12, "relaxation_energy_eV": 0.84}, "at the fixed atoms of charge −2": {"vertical_level_eV": 2.41, "relaxation_energy_eV": 0.87}, "eV in a cell of twice the area": 3.31}}], "U = E(q+1) + E(q−1) − 2E(q), in eV, by q": {"+1": {"HSE06": 0.7, "HISS": 0.84, "TASK": 0.84, "r²SCAN": 0.85}, "0": {"HSE06": 1.8, "HISS": 1.84, "TASK": 1.73, "r²SCAN": 1.49}, "−1": {"HSE06": -0.05, "HISS": 0.02, "TASK": 0.11, "r²SCAN": 0.17}}, "charge_states": [{"charge": "+2", "formation_energy_eV": {"HSE06": -0.62, "HISS": -1.53, "r²SCAN": 0.5}, "in_HSE06": {"net_spin_moment_mu_B": 0, "atoms": [{"atom": "Si265", "bonds_angstrom": {"N23": 1.647, "N61": 1.716, "O255": 1.819, "Si188": 2.311}, "bond_angles_degrees": [83.3, 84.9, 107.5, 113.8, 125.9, 135.8], "iao_charge": 1.24}, {"atom": "N23", "bonds_angstrom": {"Si265": 1.647, "Si127": 1.789, "Si173": 1.8}, "bond_angles_degrees": [116.3, 117.3, 121.9], "iao_charge": -1.09, "iao_charge_in_the_clean_stack": -1.07}, {"atom": "Si188", "bonds_angstrom": {"N62": 1.634, "N73": 1.673, "Si265": 2.311}, "bond_angles_degrees": [113.3, 118.2, 119.3], "iao_charge": 1.1, "iao_charge_in_the_clean_stack": 1.48}, {"atom": "N61", "bonds_angstrom": {"Si102": 1.7, "Si128": 1.706, "Si265": 1.716}, "bond_angles_degrees": [92.1, 119.0, 120.7], "iao_charge": -1.14, "iao_charge_in_the_clean_stack": -1.15}], "new_bonds_angstrom": {"N23–Si265": 1.65, "N61–Si265": 1.72, "Si188–Si265": 2.31, "O255–Si265": 1.82}, "broken_bonds_angstrom": {"N23–Si188": 3.22, "N61–Si188": 2.71}, "largest_move_of_a_host_atom_angstrom": {"within 5 Å": 0.98, "beyond": 0.32}, "localised_orbitals": [{"eV": 2.05, "spin": "both", "filling": 0.0, "share_on_the_near_atoms": 0.89, "largest_shares": {"Si265": 0.3, "Si188": 0.27, "O255": 0.08, "N62": 0.06}}, {"eV": 2.65, "spin": "both", "filling": 0.0, "share_on_the_near_atoms": 0.86, "largest_shares": {"Si188": 0.38, "Si265": 0.15, "N62": 0.09, "N61": 0.07}}], "included_correction_for_periodic_images_eV": 0.54, "near_atoms_angstrom": {"Si265": [0.99, -0.35, 0.65], "Si188": [-0.97, 0.79, 0.24], "N61": [-0.07, -1.65, 1.0], "N23": [1.94, -0.21, -0.69], "N62": [-1.49, 0.65, -1.3], "N73": [-2.09, 0.91, 1.48], "Si173": [1.63, -1.39, -2.01], "O255": [1.9, -0.9, 2.13], "Si139": [-0.65, 0.62, -2.89], "Si128": [0.09, -3.1, 0.12], "Si102": [0.31, -1.59, 2.66], "N39": [0.45, -0.69, -3.02], "N44": [0.65, -2.73, -1.45], "Si127": [2.68, 1.39, -1.01], "Si122": [-1.29, 0.97, 2.98], "O262": [-0.63, -0.5, 3.3], "Si103": [-3.2, 0.68, -1.75]}}, "change of HSE06's formation energy in a cell of twice the area, eV": 0.06, "higher_forms_without_the_electronic_search": {"r²SCAN": [{"eV_higher": 0.88, "net_spin_moment_mu_B": 0, "new_bonds_angstrom": {"Si100–Si265": 2.33, "O194–Si265": 1.58, "O255–Si265": 1.87, "O262–Si265": 1.76}, "broken_bonds_angstrom": {"Si100–O194": 3.07}}, {"eV_higher": 1.0, "net_spin_moment_mu_B": 0, "new_bonds_angstrom": {"O199–Si265": 2.1, "O245–Si265": 1.98, "O248–Si265": 1.64}, "broken_bonds_angstrom": {"Si169–O248": 3.58}}, {"eV_higher": 2.2, "net_spin_moment_mu_B": 0, "new_bonds_angstrom": {"N34–Si265": 1.85, "O255–Si265": 1.94}}, {"eV_higher": 2.67, "net_spin_moment_mu_B": 0, "new_bonds_angstrom": {"O194–Si265": 1.76, "O255–Si265": 1.99}}]}}, {"charge": "+1", "formation_energy_eV": {"HSE06": 0.21, "HISS": -0.3, "r²SCAN": 0.69}, "in_HSE06": {"net_spin_moment_mu_B": 1, "atoms": [{"atom": "Si265", "bonds_angstrom": {"N23": 1.667, "N61": 1.678, "Si188": 2.297}, "bond_angles_degrees": [117.6, 117.7, 119.5], "iao_charge": 1.07}, {"atom": "Si188", "bonds_angstrom": {"N62": 1.729, "N73": 1.734, "Si265": 2.297}, "bond_angles_degrees": [82.3, 98.9, 109.9], "iao_charge": 0.83, "iao_charge_in_the_clean_stack": 1.48}, {"atom": "N23", "bonds_angstrom": {"Si265": 1.667, "Si127": 1.775, "Si173": 1.788}, "bond_angles_degrees": [112.3, 117.9, 122.0], "iao_charge": -1.07, "iao_charge_in_the_clean_stack": -1.07}, {"atom": "N61", "bonds_angstrom": {"Si265": 1.678, "Si128": 1.696, "Si102": 1.708}, "bond_angles_degrees": [105.3, 119.2, 122.9], "iao_charge": -1.12, "iao_charge_in_the_clean_stack": -1.15}], "new_bonds_angstrom": {"N23–Si265": 1.67, "N61–Si265": 1.68, "Si188–Si265": 2.3}, "broken_bonds_angstrom": {"N23–Si188": 3.44, "N61–Si188": 3.42}, "largest_move_of_a_host_atom_angstrom": {"within 5 Å": 1.7, "beyond": 0.33}, "hirshfeld_spins": {"Si188": 0.51, "Si265": 0.1, "N62": 0.09}, "hyperfine_couplings_MHz": [{"atom": "Si188", "isotope": "Si-29", "isotropic": -1009.5, "principal_values": [-1124.1, -954.2, -950.2]}, {"atom": "Si265", "isotope": "Si-29", "isotropic": -301.6, "principal_values": [-324.7, -290.9, -289.1]}, {"atom": "N73", "isotope": "N-14", "isotropic": 20.4, "principal_values": [16.5, 16.8, 28.0]}, {"atom": "N62", "isotope": "N-14", "isotropic": 5.1, "principal_values": [-1.0, -0.5, 16.7]}], "localised_orbitals": [{"eV": 0.09, "spin": "up", "filling": 1.0, "share_on_the_near_atoms": 0.75, "largest_shares": {"Si188": 0.38, "N62": 0.12, "Si265": 0.11, "N73": 0.08}}, {"eV": 2.35, "spin": "down", "filling": 0.0, "share_on_the_near_atoms": 0.82, "largest_shares": {"Si188": 0.45, "Si265": 0.14, "N62": 0.08}}, {"eV": 2.94, "spin": "up", "filling": 0.0, "share_on_the_near_atoms": 0.88, "largest_shares": {"Si265": 0.45, "Si188": 0.07, "N62": 0.07}}, {"eV": 3.22, "spin": "down", "filling": 0.0, "share_on_the_near_atoms": 0.86, "largest_shares": {"Si265": 0.43, "Si188": 0.08, "N62": 0.08}}], "included_correction_for_periodic_images_eV": 0.12, "near_atoms_angstrom": {"Si265": [0.47, -0.12, 0.3], "N61": [-0.01, -1.59, 0.96], "Si188": [-1.11, 1.54, 0.14], "N23": [1.76, -0.13, -0.74], "N62": [-1.53, 0.68, -1.3], "N73": [-2.15, 1.05, 1.44], "Si173": [1.59, -1.36, -2.03], "Si139": [-0.69, 0.64, -2.87], "Si102": [0.44, -1.52, 2.6], "Si128": [0.12, -3.06, 0.12], "Si127": [2.62, 1.41, -1.01], "N39": [0.42, -0.67, -3.05], "N44": [0.64, -2.72, -1.48], "O262": [-0.54, -0.41, 3.2], "O255": [2.01, -1.11, 2.38], "Si122": [-1.3, 1.0, 2.9], "Si103": [-3.21, 0.66, -1.75]}}, "change of HSE06's formation energy in a cell of twice the area, eV": 0.02, "higher_forms_without_the_electronic_search": {"r²SCAN": [{"eV_higher": 0.41, "net_spin_moment_mu_B": 1, "new_bonds_angstrom": {"N23–Si265": 1.73, "Si188–Si265": 2.33, "O255–Si265": 2.03}, "broken_bonds_angstrom": {"N23–Si188": 3.06}}, {"eV_higher": 0.51, "net_spin_moment_mu_B": 1, "new_bonds_angstrom": {"Si100–Si265": 2.31, "O194–Si265": 1.61, "O262–Si265": 1.86}, "broken_bonds_angstrom": {"Si100–O194": 2.97}}, {"eV_higher": 2.68, "net_spin_moment_mu_B": 1, "new_bonds_angstrom": {"N34–Si265": 1.97, "O255–Si265": 2.03}}]}}, {"charge": "0", "formation_energy_eV": {"HSE06": 1.73, "HISS": 1.77, "r²SCAN": 1.72}, "in_HSE06": {"net_spin_moment_mu_B": 0, "atoms": [{"atom": "Si265", "bonds_angstrom": {"N61": 1.741, "N23": 1.752, "N62": 1.868, "Si188": 2.268}, "bond_angles_degrees": [62.5, 106.5, 108.8, 117.8, 122.7, 128.3], "iao_charge": 1.02}, {"atom": "N23", "bonds_angstrom": {"Si127": 1.748, "Si265": 1.752, "Si173": 1.76}, "bond_angles_degrees": [110.4, 120.8, 121.2], "iao_charge": -1.09, "iao_charge_in_the_clean_stack": -1.07}, {"atom": "Si188", "bonds_angstrom": {"N73": 1.817, "N62": 2.172, "Si265": 2.268}, "bond_angles_degrees": [49.7, 86.8, 94.7], "iao_charge": 0.35, "iao_charge_in_the_clean_stack": 1.48}, {"atom": "N61", "bonds_angstrom": {"Si128": 1.692, "Si102": 1.695, "Si265": 1.741}, "bond_angles_degrees": [114.9, 115.3, 120.3], "iao_charge": -1.13, "iao_charge_in_the_clean_stack": -1.15}], "new_bonds_angstrom": {"N23–Si265": 1.75, "N61–Si265": 1.74, "N62–Si265": 1.87, "Si188–Si265": 2.27}, "broken_bonds_angstrom": {"N23–Si188": 3.54, "N61–Si188": 3.61}, "largest_move_of_a_host_atom_angstrom": {"within 5 Å": 2.11, "beyond": 0.39}, "localised_orbitals": [{"eV": 1.07, "spin": "both", "filling": 1.0, "share_on_the_near_atoms": 0.8, "largest_shares": {"Si188": 0.41, "Si265": 0.16, "N73": 0.11}}], "included_correction_for_periodic_images_eV": 0.0, "near_atoms_angstrom": {"Si265": [0.0, 0.0, 0.0], "N61": [-0.16, -1.49, 0.88], "N23": [1.55, -0.06, -0.81], "N62": [-1.32, 0.41, -1.26], "Si188": [-1.16, 1.93, 0.29], "N73": [-2.17, 1.02, 1.49], "Si173": [1.56, -1.33, -2.03], "Si102": [0.4, -1.45, 2.48], "Si128": [0.04, -2.98, 0.09], "Si139": [-0.61, 0.58, -2.89], "Si127": [2.52, 1.38, -1.0], "N44": [0.59, -2.69, -1.51], "O255": [1.99, -1.12, 2.3], "O262": [-0.5, -0.37, 3.24], "N39": [0.49, -0.71, -3.19], "Si122": [-1.31, 0.99, 2.92], "Si103": [-3.03, 0.54, -1.7]}}, "change of HSE06's formation energy in a cell of twice the area, eV": 0.02, "higher_forms_without_the_electronic_search": {"HSE06": [{"eV_higher": 0.23, "net_spin_moment_mu_B": 0, "new_bonds_angstrom": {"N15–Si265": 1.79, "N23–Si265": 1.87, "Si169–Si265": 2.53, "Si188–Si265": 2.46}, "broken_bonds_angstrom": {"N15–Si169": 2.75, "N23–Si188": 2.84}}], "r²SCAN": [{"eV_higher": 0.16, "net_spin_moment_mu_B": 0, "new_bonds_angstrom": {"N15–Si265": 1.8, "N23–Si265": 1.88, "Si169–Si265": 2.54, "Si188–Si265": 2.46}, "broken_bonds_angstrom": {"N15–Si169": 2.75, "N23–Si188": 2.85}}, {"eV_higher": 0.29, "net_spin_moment_mu_B": 0, "new_bonds_angstrom": {"N15–Si265": 1.76, "N23–Si265": 1.8, "Si102–Si108": 2.45, "Si169–O255": 1.65, "Si188–Si265": 2.34, "O255–Si265": 1.64}, "broken_bonds_angstrom": {"N15–Si169": 3.07, "N23–Si188": 2.87, "Si102–O255": 3.12, "Si108–O255": 3.2}}, {"eV_higher": 0.67, "net_spin_moment_mu_B": 0, "new_bonds_angstrom": {"Si100–Si265": 2.34, "O194–Si265": 1.68}, "broken_bonds_angstrom": {"Si100–O194": 2.74}}, {"eV_higher": 1.34, "net_spin_moment_mu_B": 0, "new_bonds_angstrom": {"N23–Si265": 1.73, "N61–Si265": 1.71, "Si100–O255": 1.78, "Si108–Si265": 2.55}, "broken_bonds_angstrom": {"N23–Si188": 3.09, "N61–Si188": 3.01, "Si108–O255": 3.38}}, {"eV_higher": 1.87, "net_spin_moment_mu_B": 0, "new_bonds_angstrom": {"N23–Si265": 1.73, "N61–Si265": 1.8, "Si108–Si265": 2.31, "Si169–O255": 1.82, "O255–Si265": 1.59}, "broken_bonds_angstrom": {"N23–Si188": 3.34, "N61–Si188": 3.36, "Si102–O255": 3.41, "Si108–O255": 3.23}}, {"eV_higher": 2.58, "net_spin_moment_mu_B": 0, "new_bonds_angstrom": {"Si102–Si265": 2.26, "Si108–Si265": 2.23, "Si169–O255": 1.82, "O255–Si265": 1.55}, "broken_bonds_angstrom": {"Si102–O255": 3.32, "Si108–O255": 3.26}}]}}, {"charge": "−1", "formation_energy_eV": {"HSE06": 5.06, "HISS": 5.68, "r²SCAN": 4.25}, "in_HSE06": {"net_spin_moment_mu_B": 1, "atoms": [{"atom": "Si265", "bonds_angstrom": {"N61": 1.74, "N23": 1.762, "Si108": 2.36}, "bond_angles_degrees": [99.7, 106.2, 110.5], "iao_charge": 0.72}, {"atom": "N23", "bonds_angstrom": {"Si127": 1.747, "Si173": 1.748, "Si265": 1.762}, "bond_angles_degrees": [116.6, 118.2, 125.1], "iao_charge": -1.08, "iao_charge_in_the_clean_stack": -1.07}, {"atom": "Si188", "bonds_angstrom": {"N62": 1.723, "N73": 1.755}, "bond_angles_degrees": [104.1], "iao_charge": 0.71, "iao_charge_in_the_clean_stack": 1.48}, {"atom": "N61", "bonds_angstrom": {"Si128": 1.71, "Si102": 1.737, "Si265": 1.74}, "bond_angles_degrees": [110.0, 119.3, 124.2], "iao_charge": -1.11, "iao_charge_in_the_clean_stack": -1.15}, {"atom": "Si108", "bonds_angstrom": {"N32": 1.716, "N34": 1.768, "N67": 1.788, "Si265": 2.36}, "bond_angles_degrees": [99.4, 100.7, 105.2, 110.9, 114.2, 125.3], "iao_charge": 1.1, "iao_charge_in_the_clean_stack": 1.57}, {"atom": "O255", "bonds_angstrom": {"Si102": 1.584, "Si100": 1.748}, "bond_angles_degrees": [127.2], "iao_charge": -0.92, "iao_charge_in_the_clean_stack": -0.9}], "new_bonds_angstrom": {"N23–Si265": 1.76, "N61–Si265": 1.74, "Si100–O255": 1.75, "Si108–Si265": 2.36}, "broken_bonds_angstrom": {"N23–Si188": 3.28, "N61–Si188": 3.35, "Si108–O255": 3.48}, "largest_move_of_a_host_atom_angstrom": {"within 5 Å": 2.23, "beyond": 0.52}, "hirshfeld_spins": {"Si265": 0.53, "Si108": 0.09}, "hyperfine_couplings_MHz": [{"atom": "Si265", "isotope": "Si-29", "isotropic": -679.2, "principal_values": [-816.1, -613.5, -608.1]}, {"atom": "Si108", "isotope": "Si-29", "isotropic": -223.7, "principal_values": [-249.2, -211.8, -210.2]}, {"atom": "Si188", "isotope": "Si-29", "isotropic": -65.0, "principal_values": [-76.5, -63.2, -55.3]}, {"atom": "N67", "isotope": "N-14", "isotropic": 16.4, "principal_values": [14.9, 15.0, 19.2]}], "localised_orbitals": [{"eV": 0.65, "spin": "up", "filling": 1.0, "share_on_the_near_atoms": 0.7, "largest_shares": {"Si188": 0.43, "N62": 0.08, "N23": 0.07}}, {"eV": 0.75, "spin": "down", "filling": 1.0, "share_on_the_near_atoms": 0.69, "largest_shares": {"Si188": 0.5, "N62": 0.08}}, {"eV": 1.48, "spin": "up", "filling": 1.0, "share_on_the_near_atoms": 0.86, "largest_shares": {"Si265": 0.41, "Si108": 0.11, "Si188": 0.09, "N61": 0.06}}, {"eV": 3.75, "spin": "down", "filling": 0.0, "share_on_the_near_atoms": 0.86, "largest_shares": {"Si265": 0.44, "Si108": 0.09}}], "included_correction_for_periodic_images_eV": 0.06, "near_atoms_angstrom": {"Si188": [-0.85, 1.35, 0.15], "N23": [1.98, -0.14, -0.56], "N61": [0.35, -1.54, 1.36], "Si265": [1.7, -0.46, 1.15], "N62": [-1.54, 0.75, -1.3], "Si173": [1.65, -1.27, -1.86], "N73": [-2.17, 1.31, 1.31], "Si128": [0.2, -2.9, 0.33], "Si139": [-0.65, 0.67, -2.8], "N44": [0.73, -2.62, -1.3], "N39": [0.48, -0.62, -2.94], "Si127": [2.67, 1.41, -0.97], "Si102": [-0.2, -1.49, 3.01], "O262": [-1.47, -0.5, 3.02], "Si122": [-1.5, 1.12, 2.86], "Si103": [-3.19, 0.72, -1.76], "O255": [0.9, -0.97, 4.02], "Si108": [3.45, -1.88, 1.84], "N67": [3.39, -3.09, 0.52], "N32": [4.98, -1.11, 1.67], "N34": [3.62, -2.59, 3.46], "Si100": [0.64, -0.3, 5.61]}}, "change of HSE06's formation energy in a cell of twice the area, eV": 0.02, "higher_forms_without_the_electronic_search": {"r²SCAN": [{"eV_higher": 0.71, "net_spin_moment_mu_B": 1, "new_bonds_angstrom": {"N23–Si265": 1.74, "N61–Si265": 1.76, "Si108–Si265": 2.3, "Si169–O255": 1.78, "O255–Si265": 1.6}, "broken_bonds_angstrom": {"N23–Si188": 3.32, "N61–Si188": 3.29, "Si102–O255": 3.21, "Si108–O255": 3.2}}, {"eV_higher": 0.83, "net_spin_moment_mu_B": 1, "new_bonds_angstrom": {"N23–Si265": 1.76, "N61–Si265": 1.76, "Si108–Si265": 2.32, "Si169–O255": 1.8, "O255–Si265": 1.59}, "broken_bonds_angstrom": {"N23–Si188": 3.3, "N61–Si188": 3.2, "Si102–O255": 3.7, "Si108–O255": 3.19}}, {"eV_higher": 1.38, "net_spin_moment_mu_B": 1, "new_bonds_angstrom": {"N23–Si265": 1.78, "N61–Si265": 1.83, "Si108–Si265": 2.32, "Si169–O255": 1.8, "O255–Si265": 1.59}, "broken_bonds_angstrom": {"N23–Si188": 2.91, "Si102–O255": 3.99, "Si108–O255": 3.16}}, {"eV_higher": 1.46, "net_spin_moment_mu_B": 1, "new_bonds_angstrom": {"N23–Si265": 1.81, "Si102–Si265": 2.37, "Si108–Si265": 2.52, "Si169–O255": 1.72, "Si188–Si265": 2.44, "O255–Si265": 1.6}, "broken_bonds_angstrom": {"N23–Si188": 2.91, "Si102–O255": 3.33, "Si108–O255": 2.88}}, {"eV_higher": 1.93, "net_spin_moment_mu_B": 1, "new_bonds_angstrom": {"Si102–Si265": 2.29, "Si108–Si265": 2.22, "Si169–O255": 1.77, "O255–Si265": 1.62}, "broken_bonds_angstrom": {"Si102–O255": 3.14, "Si108–O255": 3.28}}]}}, {"charge": "−2", "formation_energy_eV": {"HSE06": 8.33, "HISS": 9.61, "r²SCAN": 6.94}, "in_HSE06": {"net_spin_moment_mu_B": 0, "atoms": [{"atom": "Si265", "bonds_angstrom": {"N61": 1.823, "N23": 1.845, "Si108": 2.417}, "bond_angles_degrees": [92.7, 98.5, 103.6], "iao_charge": 0.34}, {"atom": "N23", "bonds_angstrom": {"Si173": 1.724, "Si127": 1.726, "Si265": 1.845}, "bond_angles_degrees": [111.2, 118.5, 130.3], "iao_charge": -1.07, "iao_charge_in_the_clean_stack": -1.07}, {"atom": "Si188", "bonds_angstrom": {"N62": 1.747, "N73": 1.766}, "bond_angles_degrees": [101.9], "iao_charge": 0.69, "iao_charge_in_the_clean_stack": 1.48}, {"atom": "N61", "bonds_angstrom": {"Si128": 1.684, "Si102": 1.711, "Si265": 1.823}, "bond_angles_degrees": [104.9, 125.0, 125.1], "iao_charge": -1.11, "iao_charge_in_the_clean_stack": -1.15}, {"atom": "Si108", "bonds_angstrom": {"N32": 1.744, "N34": 1.815, "N67": 1.819, "Si265": 2.417}, "bond_angles_degrees": [97.4, 102.8, 106.3, 111.1, 112.1, 124.9], "iao_charge": 1.01, "iao_charge_in_the_clean_stack": 1.57}, {"atom": "O255", "bonds_angstrom": {"Si102": 1.591, "Si100": 1.721}, "bond_angles_degrees": [128.0], "iao_charge": -0.92, "iao_charge_in_the_clean_stack": -0.9}], "new_bonds_angstrom": {"N23–Si265": 1.84, "N61–Si265": 1.82, "Si100–O255": 1.72, "Si108–Si265": 2.42}, "broken_bonds_angstrom": {"N23–Si188": 3.28, "N61–Si188": 3.42, "Si108–O255": 3.46}, "largest_move_of_a_host_atom_angstrom": {"within 5 Å": 2.28, "beyond": 0.53}, "localised_orbitals": [{"eV": 1.29, "spin": "both", "filling": 1.0, "share_on_the_near_atoms": 0.7, "largest_shares": {"Si188": 0.45, "N62": 0.08, "N23": 0.07}}, {"eV": 2.91, "spin": "both", "filling": 1.0, "share_on_the_near_atoms": 0.87, "largest_shares": {"Si265": 0.42, "Si108": 0.12, "Si188": 0.07, "N61": 0.07}}], "included_correction_for_periodic_images_eV": 0.48, "near_atoms_angstrom": {"Si188": [-0.83, 1.45, 0.14], "N23": [1.96, -0.13, -0.57], "Si265": [1.64, -0.25, 1.24], "N61": [0.34, -1.53, 1.36], "N62": [-1.52, 0.73, -1.3], "Si173": [1.65, -1.26, -1.84], "N73": [-2.16, 1.31, 1.29], "Si128": [0.21, -2.87, 0.35], "Si139": [-0.64, 0.67, -2.79], "N44": [0.73, -2.62, -1.3], "N39": [0.5, -0.63, -2.95], "Si127": [2.65, 1.4, -0.98], "Si102": [-0.19, -1.48, 2.99], "O262": [-1.42, -0.44, 3.05], "Si122": [-1.5, 1.17, 2.85], "Si103": [-3.16, 0.7, -1.75], "Si108": [3.39, -1.81, 1.81], "O255": [0.89, -1.03, 4.07], "N67": [3.4, -3.08, 0.5], "N32": [4.98, -1.1, 1.67], "N34": [3.62, -2.57, 3.45], "Si100": [0.6, -0.31, 5.61]}}, "change of HSE06's formation energy in a cell of twice the area, eV": 0.06, "higher_forms_without_the_electronic_search": {"r²SCAN": [{"eV_higher": 0.49, "net_spin_moment_mu_B": 0, "new_bonds_angstrom": {"N23–Si265": 1.77, "N61–Si265": 1.73, "Si100–Si102": 2.56, "Si108–Si265": 2.3, "Si169–O255": 1.77, "O255–Si265": 1.59}, "broken_bonds_angstrom": {"N23–Si188": 3.37, "N61–Si188": 3.48, "Si102–O255": 3.32, "Si108–O255": 3.23}}, {"eV_higher": 0.75, "net_spin_moment_mu_B": 0, "new_bonds_angstrom": {"N23–Si265": 1.78, "N61–Si265": 1.73, "Si108–Si265": 2.32, "Si169–O255": 1.78, "O255–Si265": 1.6}, "broken_bonds_angstrom": {"N23–Si188": 3.23, "N61–Si188": 3.06, "Si102–O255": 3.9, "Si108–O255": 3.17}}, {"eV_higher": 1.21, "net_spin_moment_mu_B": 0, "new_bonds_angstrom": {"N23–Si265": 1.91, "Si102–Si265": 2.31, "Si108–Si265": 2.35, "Si169–O255": 1.68, "Si188–Si265": 2.51, "O255–Si265": 1.6}, "broken_bonds_angstrom": {"N23–Si188": 2.85, "Si102–O255": 3.33, "Si108–O255": 2.93}}, {"eV_higher": 2.39, "net_spin_moment_mu_B": 0, "new_bonds_angstrom": {"Si102–Si265": 2.3, "Si108–Si265": 2.22, "Si169–O255": 1.73, "O255–Si265": 1.69}, "broken_bonds_angstrom": {"Si102–O255": 3.02, "Si108–O255": 3.2}}]}}], "to_add_to_HSE06's_formation_energies_eV": {"with Si from amorphous Si₃N₄ that is in equilibrium with the element N": 2.1}, "charges_tried_and_not_held": {"r²SCAN": {"+4": "a hole lay in the stack's own filled states, wholly or in part", "+3": "a hole lay in the stack's own filled states, wholly or in part", "−3": "the charge or a change of bonds went elsewhere in the stack", "−4": "the charge or a change of bonds went elsewhere in the stack"}}, "agreement_of_the_functionals": {"formation_energies_of_one_sign": "3 of 5"}, "run_times": ["r²SCAN relaxation in our DFT code (264 atoms): 37 s on 16 vCPUs (AMD EPYC).", "search of the defect's forms with the learned potential PET-MAD, 2 runs (265 atoms): 412 to 556 s each on 16 vCPUs (AMD EPYC).", "r²SCAN single point with a search for lower states in our DFT code (264 atoms): 89 s on 16 vCPUs (AMD EPYC).", "r²SCAN rough single points on the proposed forms in our DFT code, 3 runs (265 atoms): 72 to 134 s each on 16 vCPUs (AMD EPYC 9755, Intel Xeon Platinum 8259CL).", "r²SCAN relaxation in our DFT code, 45 runs (264 to 265 atoms): 11 to 35 s each on one H100.", "relaxations with a learned potential, and not DFT, 10 runs (265 atoms): 9 to 28 s each on one shared H100.", "r²SCAN single point with a search for lower states in our DFT code, 7 runs (265 atoms): 11 to 24 s each on one H100.", "HSE06 relaxation in our DFT code (264 atoms): 22 s on one H200.", "HSE06 single point with a search for lower states in our DFT code (264 atoms): 29 s on one H200.", "HSE06 relaxation in our DFT code, 11 runs (265 to 529 atoms): 17 to 69 s each on one H100.", "HSE06 single point with a search for lower states in our DFT code, 12 runs (265 atoms): 30 to 50 s each on one H100.", "HISS single point with a search for lower states in our DFT code, 5 runs (265 atoms): 43 to 52 s each on one H100.", "HISS single point with a search for lower states in our DFT code (264 atoms): 62 s on one H200.", "TASK single point with a search for lower states in our DFT code, 5 runs (265 atoms): 11 to 16 s each on one H100.", "TASK single point with a search for lower states in our DFT code (264 atoms): 92 s on 16 vCPUs (AMD EPYC).", "HSE06 relaxation in our DFT code (528 atoms): 490 s on 60 vCPUs (Intel Xeon)."]}